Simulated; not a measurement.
{"formula": "Ca4Mn3SbO12", "space_group": "P-1", "property": "magnetic ground state among collinear orders", "method": {"name": "r²SCAN+U (U = 1.7 eV on Mn)", "program": "dft", "known_error": "On oxides and halides with a U in our tests, it told rightly whether a magnet has a net moment or is an antiferromagnet in 158 of 184, missed measured ordered moments by 0.3 μB on average, and gave an order to 10 of 11 that really have none. Its competing phases and elements may have used one too. Put on one zero, their energies agreed within 0.13 meV per atom in nine of ten, but about one magnetic run in fifty ended in another state."}, "notes": ["The moments are spins alone, and a site's is that within a sphere whose radius is about 0.4 of its atom's shortest bond.", "A label such as Mn1 counts that element's sites, in the structure's order.", "The values with spin–orbit coupling rest on a further run, with no atom moved and the spins started along c. All the others leave it out.", "The polarisation is averaged over about 0.1 eV."], "caution": "Some of these results are doubtful; see the notes after them.", "structure": {"cell": {"a": 5.336, "b": 5.403, "c": 7.62, "alpha": 90.07, "beta": 90.09, "gamma": 89.98}, "sites": [["Ca", "2i", 0.01, 0.5465, 0.7664], ["Ca", "2i", 0.4936, 0.0375, 0.7674], ["Mn", "1a", 0, 0, 0], ["Mn", "1b", 0, 0, 0.5], ["Mn", "1e", 0.5, 0.5, 0], ["Sb", "1h", 0.5, 0.5, 0.5], ["O", "2i", 0.0746, 0.0186, 0.2524], ["O", "2i", 0.1988, 0.2949, 0.5439], ["O", "2i", 0.216, 0.286, 0.964], ["O", "2i", 0.287, 0.7836, 0.9639], ["O", "2i", 0.2958, 0.7991, 0.5446], ["O", "2i", 0.4209, 0.5191, 0.2482]], "relaxed_in": "r²SCAN+U (U = 1.7 eV on Mn)", "starting_structure": "a calculated one from the Materials Project"}, "values": {"magnetic_order": "ferromagnetic", "kind_of_order_is_decided_in_this_method": true, "net_moment_μB_per_formula_unit": 10.0, "magnetisation_T": 0.53, "site_moments_μB": {"Mn1": 3.09, "Mn2": 2.9, "Mn3": 2.94}, "spin_polarisation_at_fermi_level_percent": 100, "whole_band_gap_of_the_insulating_spin_eV": 2.74, "with_spin_orbit": {"sizes_of_spin_moments_μB": {"Mn": {"from": 2.91, "to": 3.08}}, "net_spin_moment_μB_per_formula_unit": 10.0}, "without_it_on_the_same_k_points": {"sizes_of_spin_moments_μB": {"Mn": {"from": 2.92, "to": 3.09}}, "net_spin_moment_μB_per_formula_unit": 10.0}, "list_of_orders": [{"order": "parallel spins", "energy_meV_per_magnetic_atom": 0}, {"order": "spins opposed in half of the Mn1–Mn3 pairs at 3.79 Å, none of the Mn1–Mn2 pairs at 3.81 Å and all of the Mn1–Mn1 pairs at 5.33 Å", "energy_meV_per_magnetic_atom": 30}, {"order": "spins opposed in none of the Mn1–Mn3 pairs at 3.79 Å, half of the Mn1–Mn2 pairs at 3.81 Å and none of the Mn1–Mn1 pairs at 5.33 Å", "energy_meV_per_magnetic_atom": 41}, {"order": "spins opposed in all of the Mn1–Mn3 pairs at 3.79 Å, all of the Mn1–Mn2 pairs at 3.81 Å and none of the Mn1–Mn1 pairs at 5.33 Å", "energy_meV_per_magnetic_atom": 146}]}, "ground_state": {"method": "r²SCAN+U", "program": "dft", "energy_above_hull_meV_per_atom": 18}, "notes_on_the_results": {"notes": ["By their coarse meshes of k-points, the list's energies can be several meV off.", "The pairs that O bridges at over 140° are Mn–O–Mn at 3.80 Å (156 to 157°).", "This is the lowest state found from 21 collinear starts. The list's distances and energies, per Mn, are from rougher runs with fewer k-points, on the structure relaxed from parallel spins. With the two compared states relaxed and with the full k-points, the best other state lies 23 meV per Mn higher. The list leaves out further states, from +50 up.", "The electrons with a U may settle in several states, and this is the lowest that a search found in this cell.", "The ground state's Fermi level lies about 0.7 eV above a gap of about 0.7 eV, with 1 electron between them for every 20 atoms. It is a half-metal, with its gap in the minority spin.", "The crystal comes out as a metal with its U, which suits insulators: a U favours moments, and an order of charges or orbitals that would open a gap can be missed."]}}